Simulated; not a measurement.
{"formula": "Cs3U2O6(PO4)", "space_group": "C2/c", "property": "electric field gradients and quadrupole couplings", "method": {"name": "r²SCAN", "program": "dft", "known_error": "In our tests on 74 crystals, 83 quadrupole couplings of various elements lay typically 10% from the measured ones, and within 25% four times in five, though small ones can be far off."}, "notes": ["The gradients are for atoms at rest. Vzz is the tensor's principal value of largest size. A coupling is the size of eQVzz/h, for the isotope's tabulated quadrupole moment Q (Stone, IAEA, INDC(NDS)-0833, 2021). A site's number counts its element's sites in the structure's order. The gradients are calculated with harder PAW data than usual, which can change the gradients at elements other than U by about a tenth.", "Spin–orbit coupling is left out, which can move the gradients at and beside U. In our tests it moved some heavy elements' by next to nothing, and Bi's in Bi₂Se₃ by over half.", "The remaining notes are on the crystal's structure and ground state.", "Where empty 5f levels set the gap, that in r²SCAN can be far narrower than a hybrid functional's, and we haven't tested it against measurement.", "With spin–orbit coupling a gap in r²SCAN is usually too narrow, so it needn't be nearer the real one than the gap without."], "caution": "Some of these results are doubtful; see the notes after them.", "values": {"sites": {"Cs1": {"Vzz_1e21_V_per_m2": 14.8, "asymmetry": 0.24, "isotope": "133Cs", "quadrupole_coupling_size_MHz": 1.22, "highest_NQR_line_MHz": 0.261}, "Cs2": {"Vzz_1e21_V_per_m2": 6.19, "asymmetry": 0.29, "isotope": "133Cs", "quadrupole_coupling_size_MHz": 0.513, "highest_NQR_line_MHz": 0.109}, "U1": {"Vzz_1e21_V_per_m2": 63.6, "asymmetry": 0.53, "Vzz_axis": "towards a neighbouring O"}, "U2": {"Vzz_1e21_V_per_m2": 64.0, "asymmetry": 0.73, "Vzz_axis": "towards a neighbouring O"}, "P": {"Vzz_1e21_V_per_m2": 0.71, "asymmetry": 0.11}, "O1": {"Vzz_1e21_V_per_m2": 8.77, "asymmetry": 0.14, "isotope": "17O", "quadrupole_coupling_size_MHz": 5.43, "highest_NQR_line_MHz": 1.62}, "O2": {"Vzz_1e21_V_per_m2": 1.62, "asymmetry": 0.79, "isotope": "17O", "quadrupole_coupling_size_MHz": 1.0, "highest_NQR_line_MHz": 0.275}, "O3": {"Vzz_1e21_V_per_m2": 8.33, "asymmetry": 0.29, "isotope": "17O", "quadrupole_coupling_size_MHz": 5.16, "highest_NQR_line_MHz": 1.52}, "O4": {"Vzz_1e21_V_per_m2": -3.71, "asymmetry": 0.02, "isotope": "17O", "quadrupole_coupling_size_MHz": 2.3, "highest_NQR_line_MHz": 0.688}, "O5": {"Vzz_1e21_V_per_m2": -1.54, "asymmetry": 0.88, "isotope": "17O", "quadrupole_coupling_size_MHz": 0.953, "highest_NQR_line_MHz": 0.257}}}, "structure": {"cell": {"a": 13.662, "b": 8.174, "c": 12.469, "beta": 114.49}, "sites": [["Cs", "4a", 0, 0, 0], ["Cs", "8f", 0.2027, 0.2117, 0.3179], ["U", "4b", 0, 0.5, 0], ["U", "4c", 0.25, 0.25, 0], ["P", "4e", 0, 0.737, 0.25], ["O", "8f", 0.0422, 0.3683, 0.676], ["O", "8f", 0.0695, 0.3331, 0.4577], ["O", "8f", 0.0936, 0.1546, 0.8334], ["O", "8f", 0.1477, 0.3606, 0.0708], ["O", "8f", 0.2427, 0.057, 0.0735]], "relaxed_in": "r²SCAN", "starting_structure": "a calculated one from the Materials Project"}, "ground_state": {"method": "r²SCAN", "program": "dft", "energy_above_hull_meV_per_atom": 0, "magnetic_order": "none"}, "notes_on_the_results": {"notes": ["Where the asymmetry is near 1, Vzz's sign and axis say little."]}, "run_times": {"this_property": ["r²SCAN single point with electric field gradients (32 atoms, 75 k-points, 800 eV cutoff): 72 s on 16 vCPUs (AMD EPYC)."]}}